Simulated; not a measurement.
{"formula": "Cs2S2O6", "space_group": "P6_3mc", "property": "surface energy and band edges", "of": {"face": "(1 1 -2 0)", "termination": "O, with CsSO at 1.23 Å beneath it as cut"}, "method": {"name": "r²SCAN on a slab, with HSE06 for the band edges that are marked so", "program": "dft", "known_error": "In our tests on ten faces, ionisation energies were on average 0.4 eV off in HSE06 and 0.8 in r²SCAN, and up to 1.1 and 1.7 too low (MgO), and seven faces' affinities 0.3 and 0.4 eV off on average, and up to 0.9 and 1.2; the surface energy is untested."}, "notes": ["The band edges are the crystal's own, and leave out the face's states in the gap.", "The cut breaks 18.7 Cs–O (3.16 to 3.28 Å) bonds per nm², for the two new faces together.", "The slab is bare and stoichiometric. A learned potential (PET-OMat) chose its cut and starting positions, from which r²SCAN relaxed it, with its middle held. A reconstruction may have been missed.", "The remaining notes are on the crystal's structure and ground state.", "The gap in r²SCAN is typically 20 to 30% too narrow, by our tests."], "caution": "Some of these results are doubtful; see the notes after them.", "structure": {"cell": {"a": 6.349, "c": 11.672}, "sites": [["Cs", "2a", 0, 0, 0], ["Cs", "2b", "1/3", "2/3", 0.2395], ["S", "2b", "1/3", "2/3", 0.7207], ["S", "2b", "1/3", "2/3", 0.9053], ["O", "6c", 0.2044, 0.7956, 0.6909], ["O", "6c", 0.4619, 0.5381, 0.9376]], "relaxed_in": "r²SCAN", "starting_structure": "a measured one from the Crystallography Open Database", "slab": {"atoms": 120, "thickness_A": 19.0, "surface_cell": {"a": 11.0, "b": 11.67, "gamma": 90.0}}}, "values": {"surface_energy_J_per_m2": 0.2, "ionisation_energy_eV": 7.04, "electron_affinity_eV": 0.93, "ionisation_energy_hse06_eV": 7.73, "electron_affinity_hse06_eV": 0.77, "gap_at_face_eV": 5.83, "filled_surface_states_above_valence_top_eV": 0.28, "tensile_surface_stress_averaged_over_directions_N_per_m": 0.0, "outer_atoms_move_out_from_slab_middle_A": {"O": {"least": -0.27, "greatest": 0.06}}}, "ground_state": {"method": "r²SCAN", "program": "dft", "energy_above_hull_meV_per_atom": 18, "magnetic_order": "none"}, "notes_on_the_results": {"notes": ["Those differ slightly, which adds to the error of any difference between the runs, and can by itself fail a check.", "The gap is wider than any in our tests, so the band edges may be off by more than in those."]}, "run_times": {"this_property": ["The learned potential PET-OMat, first guess at the structure, which DFT may not use (20 atoms): 15 s on 4 vCPUs (AMD EPYC).", "The learned potential PET-OMat, screening and relaxations of candidate slabs, 5 runs (at most 128 atoms): from 1.8 min (1 face) to 15 min (12 faces) on 16 vCPUs (AMD EPYC), summing to 32 min.", "r²SCAN relaxation in a fixed cell, 6 runs (cell with vacuum): from 37 s (40 atoms, 6 k-points, 7 steps) to 1.8 min (120 atoms, 4 k-points, 6 steps) on 16 vCPUs (AMD EPYC), summing to 5.8 min.", "r²SCAN single point, 22 runs: from 10 s (40 atoms, 24 k-points) to 10 min (200 atoms, 20 k-points, cell with vacuum) on 16 vCPUs (AMD EPYC), summing to 44 min.", "r²SCAN single point, 8 runs: from 8 s (20 atoms, 48 k-points) to 59 s (40 atoms, 20 k-points) on 4 vCPUs, summing to 3.5 min.", "r²SCAN single point (200 atoms, 25 k-points, cell with vacuum): 8.9 min on 32 vCPUs (AMD EPYC).", "r²SCAN single point with band energies, 3 runs (cell with vacuum): from 55 s (60 atoms, 8 k-points, bands at 14 k-points) to 2.8 min (120 atoms, 4 k-points, bands at 12 k-points) on 16 vCPUs (AMD EPYC), summing to 4.8 min.", "r²SCAN single point with band energies, 2 runs (20 atoms, bands at 1 k-point): 10 s (18 k-points) and 10 s (32 k-points) on 4 vCPUs (AMD EPYC).", "HSE06 single point (20 atoms, 18 k-points): 11 s on 16 vCPUs (AMD EPYC).", "HSE06 single point, 3 runs (4 k-points, cell with vacuum): from 40 s (40 atoms) to 4.0 min (80 atoms) on 16 vCPUs (AMD EPYC), summing to 5.5 min.", "r²SCAN single point (40 atoms, 16 k-points, cell with vacuum): 1.7 min on 4 vCPUs (Intel Xeon).", "r²SCAN single point (40 atoms, 81 k-points, cell with vacuum): 53 s on 16 vCPUs (AMD EPYC).", "Together these used 30 vCPU-hours.", "These runs were for 9 cuts of its faces together."]}}